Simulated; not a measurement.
{"step": "SiClCH3* → CH3* + SiCl*", "face": "NbSi₂(10-12)", "about": "Part of a network of reactions for the thermal atomic layer deposition of NbSi2 on itself. The slab was cut from the crystal at rev-vdW-DF2's lattice (a = 4.810, c = 6.607 Å), and is 7.6 Å thick, with its lowest 52% of atoms held and Si outermost. In rev-vdW-DF2 it had the lowest surface energy, by only 1 to 3%, of 24 endings of 6 low-index faces that aren't polar, each in its smallest cell, at chemical potentials midway between those of the film's equilibria with its two neighbouring solids. In rev-vdW-DF2's tests of this slab with Cl, CO and an adatom, a finer k-mesh than the energies' moved an energy of adsorption by up to 0.006 eV (0.5%), a wider cell (where the site was the same) by 0.01 eV (1.0%), and more held layers by 0.03 eV (2.5%), where the percentages are of those energies' mean size.", "method": "Plane-wave PAW DFT in our DFT code. rev-vdW-DF2 made the structures and vibrations, from starts that learned potentials proposed, and r²SCAN+rVV10, optB88-vdW and RPBE are single points on those structures. optB88-vdW is close kin to rev-vdW-DF2, so their agreement shows little, and RPBE has no dispersion, so it binds large fragments too weakly. A star marks what is adsorbed. Each fragment is alone in its cell on a clean face, where a film that grows is crowded and rough. Energies are electronic, with no zero-point energy unless they say so. The slab is Nb27Si60, with its lowest 45 atoms held, in a cell of 1.53 nm² by 25 Å, with a dipole correction. Its k-mesh is 2×2 shifted for structures and 3×3 shifted for energies, which are extrapolated from a Gaussian smearing of 0.2 eV. Each energy had a search for lower electronic states. rev-vdW-DF2's also tested for a magnet, and the other methods have spin only where it found one. Wavenumbers are with the slab held still, so by the reduced mass the stretch of a bond to one of its atoms is too low, by up to about half where that atom is much the lighter. Reactants and products are each at their lowest found, and apart, from runs that aren't among those timed here. Atoms count as bonded within 1.22 times the sum of their covalent radii plus 0.1 Å, and hollows of different stacking aren't told apart.", "search": "The learned potential PET-MAD began 18 scans and 40 guesses with the bonds half made, and refined the lowest, which it also tried at 24 other places. Another learned potential climbed from 32 copies of the lowest tops. DFT tried 1 of the lowest paths, and a lower one may exist. Moves between sites and conformers are taken to be faster than the step. One calculator jumped between all these structures, which is the likely cause of any warning on its trajectory's energy.", "known_errors": ["Against 15 barriers of small molecules on Ru, Rh, Ir and NiAl, derived from measurements (three are those of functionals that match molecular beams, one of them RPBE), the mean absolute error was 0.41 eV (46% of the mean size) in rev-vdW-DF2, 0.50 (55%) in r²SCAN+rVV10, 0.35 (39%) in optB88-vdW and 0.16 (18%) in RPBE. On average rev-vdW-DF2 put the 7 from the gas 0.56 eV (77%) too low, the 5 splittings on the surface 0.29 eV (31%) too low and the 3 recombinations 0.28 eV (22%) too high. In rev-vdW-DF2, 29 differences between them of over 0.2 eV (0.87 on average) were 58% off, and 86% had the right sign. So rev-vdW-DF2 missed our pass mark (0.2 eV and 25%, with differences under 50% off and 85% right in sign). RPBE met it. Trends between faces are barely tested. No measured case had a halogen, a precursor or a large ligand, or was on Mo or a silicide.", "A random 162 steps were searched again on PET-MAD alone, about three times as hard and from another seed. In rev-vdW-DF2 its top was over 0.1 eV lower (about 14% of a typical barrier) in 24, and that much higher in 11. Only 10 of the lower ones were converged saddles that lead to the products, and those were at most 0.5 eV lower.", "As a test of the program alone, VASP made r²SCAN+rVV10 single points on the same structures for 1099 steps of smaller fragments without spin. Its barriers differed from our DFT code's by a mean 0.004 eV (0.6% of their mean size), and by at most 0.03."], "outcome": "The top is a saddle that was converged on DFT's forces, with a negative curvature along its mode. DFT relaxations from its two sides gave the structures before and after it. Those could stop at 0.05 eV/Å, so either may be a shelf and no true minimum.", "top_above_the_reactants_eV": {"rev-vdW-DF2": 0.84, "r²SCAN+rVV10": 1.02, "optB88-vdW": 0.92, "RPBE": 1.17, "range": "0.33 eV, 33% of their mean size (0.18 eV without RPBE)"}, "reaction_energy_eV": {"rev-vdW-DF2": -0.55, "r²SCAN+rVV10": -0.57, "optB88-vdW": -0.42, "RPBE": -0.35, "range": "0.22 eV, 47% of their mean size (0.15 eV without RPBE)", "signs": "agree"}, "rates": {"about": "By transition-state theory, at kT/h over the highest in free energy of the top and the two sides, with no tunnelling, diffusion or count of equivalent paths. Where two fragments meet, a constant is per site, and is to be multiplied by both coverages. The adsorbate's atoms vibrate harmonically on a rigid slab, with imaginary modes and those under 50 cm⁻¹ raised to that, which understates the entropy of what is loosely bound.", "°C": [200, 300, 400], "forward": {"rev-vdW-DF2_zero_point_change_to_the_top_eV": -0.06, "rev-vdW-DF2_prefactor_over_the_top_at_300_°C_per_s": "7.8e+11", "log10_rate_constant_per_s": {"rev-vdW-DF2": [3.5, 5.0, 6.1], "r²SCAN+rVV10": [1.6, 3.4, 4.7], "optB88-vdW": [2.7, 4.4, 5.5], "RPBE": [0.0, 2.1, 3.6], "range": [3.5, 2.9, 2.5], "range_without_RPBE": [1.9, 1.6, 1.4]}}, "backward": {"rev-vdW-DF2_zero_point_change_to_the_top_eV": -0.04, "rev-vdW-DF2_prefactor_over_the_top_at_300_°C_per_s": "3.9e+12", "log10_rate_constant_per_s": {"rev-vdW-DF2": [-1.9, 0.7, 2.5], "r²SCAN+rVV10": [-4.0, -1.0, 1.0], "optB88-vdW": [-1.3, 1.2, 2.9], "RPBE": [-3.2, -0.4, 1.5], "range": [2.7, 2.2, 1.9], "range_without_RPBE": [2.7, 2.2, 1.9]}}}, "in_rev-vdW-DF2": {"apart": {"SiClCH3*": "Si to 1 Nb and 2 Si", "CH3*": "C to 1 Nb and 1 Si; H to 1 Nb", "SiCl*": "Si to 2 Nb and 2 Si"}, "along_the_path": {"before": {"eV_against_the_top_on_the_structures_mesh": -0.52, "parting_C1–Si5_Å": 1.92, "bonded": "Si to 2 Nb and 1 Si"}, "top": {"eV_against_the_top_on_the_structures_mesh": 0.0, "parting_C1–Si5_Å": 2.54, "bonded": "C to 1 Nb; Si to 2 Nb and 2 Si"}, "after": {"eV_against_the_top_on_the_structures_mesh": -0.4, "parting_C1–Si5_Å": 3.3, "bonded": "C to 2 Nb; H to 1 Nb; Si to 2 Nb and 2 Si"}}, "at_the_top": {"bonds_to_the_slab_Å": {"C1–Nb(s)": [2.41], "Si5–Nb(s)": [2.54, 2.62], "Si5–Si(s)": [2.55, 2.55]}, "own_bonds_Å": {"C1–H2": 1.1, "C1–H3": 1.1, "C1–H4": 1.12, "Si5–Cl6": 2.08}, "bader_charge_e": -0.59, "bader_charges_e": {"C1": -0.44, "H2": -0.01, "H3": 0.01, "H4": -0.03, "Si5": 0.6, "Cl6": -0.73}, "work_function_eV": {"clean": 4.98, "with_it": 4.97}, "d_band_centre_of_the_bonded_atoms_when_clean_eV": 0.6, "largest_move_of_a_slab_atom_Å": 1.06, "wavenumbers_cm-1": "197i 69 96 177 185 200 247 300 346 521 549 657 1158 1345 1366 2705 2904 3008", "structure_Å": "C1 0.00 0.00 1.18; H2 -1.02 -0.03 1.62; H3 0.69 0.37 1.95; H4 0.26 -1.08 1.03; Si5 -0.94 2.25 0.45; Cl6 -1.28 2.64 2.47; Nb(s) 0.46 0.77 -1.05; Nb(s) -2.62 1.88 -1.51; Si(s) -1.68 4.42 -0.66; Si(s) 1.26 3.25 -0.39"}}, "notes_on_the_results": {"doubts": ["The top moves an atom of the slab by 1.06 Å, so it doesn't simply lie on the face as that was cut."]}, "run_times": ["a search for a fragment's poses with the learned potential PET-MAD (93 atoms): 882 s on 16 vCPUs (Intel Xeon).", "a search for a step's saddles with the learned potential PET-MAD (93 atoms): 1,531 s on 16 vCPUs (Intel Xeon).", "rev-vdW-DF2 search for a saddle and its ends in our DFT code, with the learned potential PET-MAD choosing the steps, 2 runs (93 atoms): 330 to 1,493 s each on 16 vCPUs (AMD EPYC).", "rev-vdW-DF2 relaxation of a slab in our DFT code (87 atoms): 33 s on 16 vCPUs (AMD EPYC).", "rev-vdW-DF2 single point on a slab in our DFT code, with a search for lower electronic states, 3 runs (87 to 93 atoms): 16 to 438 s each on 16 vCPUs (AMD EPYC, Intel Xeon).", "r²SCAN+rVV10 single point on a slab in our DFT code, with a search for lower electronic states, 2 runs (87 to 93 atoms): 89 to 169 s each on 16 vCPUs (AMD EPYC).", "optB88-vdW single point on a slab in our DFT code, with a search for lower electronic states, 2 runs (87 to 93 atoms): 48 to 75 s each on 16 vCPUs (AMD EPYC, Intel Xeon).", "RPBE single point on a slab in our DFT code, with a search for lower electronic states, 2 runs (87 to 93 atoms): 24 to 82 s each on 16 vCPUs (AMD EPYC).", "searches for saddles and their ends with a learned potential, and not DFT (93 atoms): 10 s on one shared H100.", "rev-vdW-DF2 force constants of an adsorbate by finite differences in our DFT code (93 atoms): 459 s on 16 vCPUs (AMD EPYC)."]}